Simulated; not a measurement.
{"formula": "NdFe3(BO3)4", "space_group": "R32", "property": "magnetic ground state among collinear orders", "method": {"name": "r²SCAN+U (U = 2.5 eV on Fe)", "program": "our DFT code", "known_error": "On oxides and halides with a U in our tests, it told rightly whether a magnet has a net moment or is an antiferromagnet in 158 of 184, missed measured ordered moments by 0.3 μB on average, and gave an order to 10 of 11 that really have none. Its competing phases and elements may have used one too. Put on one zero, their energies agreed within 0.13 meV per atom in nine of ten, but about one magnetic run in fifty ended in another state."}, "notes": ["The moments are spins alone, and a site's is that within a sphere whose radius is about 0.4 of its atom's shortest bond.", "A label such as O3 counts that element's sites, in the structure's order.", "Nd is calculated as trivalent, with its 4f electrons held in the core, so their moment and levels are left out. Its PAW file is pslibrary's, regenerated with an added f projector that was set by agreement with VASP.", "In our tests on oxides, the gap in r²SCAN with a U missed measured ones by 0.5 eV on average, and was about as often too wide as too narrow."], "caution": "Some of these results are doubtful; see the notes after them.", "structure": {"cell": {"a": 9.614, "c": 7.643}, "sites": [["Nd", "3a", 0, 0, 0], ["Fe", "9d", 0.5497, 0, 0], ["B", "3b", 0, 0, 0.5], ["B", "9e", 0.4472, 0, 0.5], ["O", "9e", 0.5906, 0, 0.5], ["O", "9e", 0.8564, 0, 0.5], ["O", "18f", 0.0249, 0.214, 0.1854]], "relaxed_in": "r²SCAN+U (U = 2.5 eV on Fe)", "starting_structure": "a measured one from the Crystallography Open Database"}, "values": {"magnetic_order_without_4f_moments": "antiferromagnetic", "kind_of_order_is_decided_in_this_method": true, "net_moment_without_4f_moments_μB_per_formula_unit": 0.0, "site_moments_without_4f_moments_μB": {"Fe": [4.03, -4.03], "O3": [0.07, -0.07]}, "list_of_orders": [{"order": "the ground state's order (spins opposed in all of the Fe–Fe pairs at 3.20 Å and all at 4.42 Å)", "energy_meV_per_magnetic_atom": -19.2}, {"order": "spins opposed in all of the Fe–Fe pairs at 3.20 Å and 1/3 at 4.42 Å", "energy_meV_per_magnetic_atom": -16.5}, {"order": "spins opposed in 2/3 of the Fe–Fe pairs at 3.20 Å and none at 4.42 Å", "energy_meV_per_magnetic_atom": -15.8}, {"order": "spins opposed in 1/3 of the Fe–Fe pairs at 3.20 Å and 1/3 at 4.42 Å", "energy_meV_per_magnetic_atom": -15.5}, {"order": "parallel spins", "energy_meV_per_magnetic_atom": 0}]}, "measured": ["The measured magnetic order of its Fe atoms is antiferromagnetic, with k close to (0, 0, 3/2), at 1.6 K, by neutron diffraction, on a powder (Fischer et al., arXiv:cond-mat/0608304, 2006).", "The measured ordered moment of its Fe atoms is 4.22 μB, at 5 K, by neutron diffraction, on a single crystal (Janoschek et al., arXiv:1001.1784, 2010).", "Another published value of the ordered moment of its Fe atoms is 4.89 μB, at 1.6 K, by neutron diffraction, on a powder (Fischer et al., arXiv:cond-mat/0608304, 2006).", "A real order can be non-collinear, or repeat over a longer distance than any of the few arrangements that are calculated.", "An ordered moment that is measured by neutrons includes the orbital part, and in an antiferromagnet is lowered by zero-point fluctuations of the spins, while a calculated one is the spin within a sphere."], "ground_state": {"method": "r²SCAN+U", "program": "our DFT code", "energy_above_hull_meV_per_atom": 15}, "notes_on_the_results": {"notes": ["By their coarse meshes of k-points, the list's energies can be several meV off.", "Spins are opposed in all of the Fe–Fe pairs at 3.21 Å and in all at 4.41 Å. The spins form alternating (001) layers, 2.5 Å apart.", "This is the lowest state found from nine collinear starts. The list's distances and energies, per Fe, are from rougher runs with fewer k-points, on the structure relaxed from parallel spins. With the two compared states relaxed and with the full k-points, this state lies 20 meV per Fe below parallel spins. The list leaves out further states, from −10.7 up."]}}